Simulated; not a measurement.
{"formula": "SrCrO4", "space_group": "P2_1/c", "property": "formation and cohesive energy", "units": {"formation energy": "eV per atom", "cohesive energy": "eV per atom"}, "notes": ["The measured volume is a single paper's, mostly at room temperature, and other papers' can differ from it by 1 or 2%.", "These energies are for 0 K, without zero-point motion, and without spin–orbit coupling unless their method names it.", "The starting structure is a measured one from the Crystallography Open Database, with 24 atoms in the primitive cell.", "The ground states with a U are in PBE+U (U = 2.8 eV on Cr).", "A method without structure_from relaxed the crystal itself. Its time sums all of its runs on this crystal, with any search of magnetic orders. A method with structure_from starts from that ground state, whose runs its time leaves out, and so does one with relaxed_again_from, which then relaxes the crystal by its own method. Runs on elements and free atoms, which many crystals share, are mostly left out too. Machines differ, so like runs' times can differ severalfold. K-points are counted before symmetry."], "calculated": {"the local density approximation": [{"method": "LDA", "program": "our DFT code", "notes": ["Its PAW files were made for PBE, and in tests two programs' LDA formation energies typically differed by 0.01 eV per atom, and by 0.02 in oxides."], "values": {"formation energy": -2.683}, "volume_above_measured_percent": -6.1, "vCPU_hours": 0.19, "longest_run": "Our DFT code, LDA single point (24 atoms, 36 k-points, spin-polarised): 15 s on 4 vCPUs (AMD EPYC)"}], "GGAs": [{"method": "BLYP", "program": "our DFT code", "values": {"formation energy": -2.576}, "volume_above_measured_percent": 8.6, "vCPU_hours": 0.19, "longest_run": "Our DFT code, BLYP single point (24 atoms, 36 k-points, spin-polarised): 15 s on 4 vCPUs (AMD EPYC)"}, {"method": "PBE", "program": "VASP 6.6.1", "values": {"formation energy": -2.422}, "volume_above_measured_percent": 4.8}, {"method": "PBE", "program": "our DFT code", "values": {"formation energy": -2.421}, "volume_above_measured_percent": 4.8, "vCPU_hours": 0.21, "longest_run": "Our DFT code, PBE single point (24 atoms, 36 k-points, spin-polarised): 48 s on 4 vCPUs (Intel Xeon)"}, {"method": "PBEsol", "program": "our DFT code", "values": {"formation energy": -2.452}, "volume_above_measured_percent": -1.1, "vCPU_hours": 0.22, "longest_run": "Our DFT code, PBEsol single point with band energies (24 atoms, 36 k-points, bands at 8 k-points): 31 s on 4 vCPUs (Intel Xeon)"}, {"method": "PBEsol", "program": "VASP 6.6.1", "values": {"formation energy": -2.46}, "volume_above_measured_percent": -1.0}, {"method": "revPBE", "program": "our DFT code", "values": {"formation energy": -2.302}, "volume_above_measured_percent": 9.8, "vCPU_hours": 0.21, "longest_run": "Our DFT code, revPBE single point with band energies (24 atoms, 24 k-points, bands at 35 k-points): 45 s on 4 vCPUs (Intel Xeon)", "notes_on_the_results": {"notes": ["Its formation energy is from fcc Sr (space group Fm-3m, ferromagnetic in revPBE, unlike the real metal), antiferromagnetic bcc Cr (space group Im-3m) and O₂ molecules."]}}, {"method": "RPBE", "program": "our DFT code", "values": {"formation energy": -2.305}, "volume_above_measured_percent": 11.4, "vCPU_hours": 0.19, "longest_run": "Our DFT code, RPBE single point (24 atoms, 36 k-points, spin-polarised): 16 s on 4 vCPUs (AMD EPYC)", "notes_on_the_results": {"notes": ["Its formation energy is from fcc Sr (space group Fm-3m, ferromagnetic in RPBE, unlike the real metal), antiferromagnetic bcc Cr (space group Im-3m) and O₂ molecules."]}}], "GGAs with dispersion forces": [{"method": "BEEF-vdW", "program": "VASP 6.6.1", "values": {"formation energy": -2.467}, "volume_above_measured_percent": 7.7}, {"method": "optB86b-vdW", "program": "VASP 6.6.1", "values": {"formation energy": -2.579}, "volume_above_measured_percent": 0.1}, {"method": "optB88-vdW", "program": "VASP 6.6.1", "values": {"formation energy": -2.667}, "volume_above_measured_percent": 1.2}, {"method": "PBE+D3", "program": "our DFT code", "values": {"formation energy": -2.453}, "volume_above_measured_percent": 1.5, "vCPU_hours": 0.21, "longest_run": "Our DFT code, PBE+D3 single point with band energies (24 atoms, 36 k-points, bands at 8 k-points): 29 s on 4 vCPUs (Intel Xeon)"}, {"method": "rev-vdW-DF2", "program": "VASP 6.6.1", "values": {"formation energy": -2.567}, "volume_above_measured_percent": 0.6}, {"method": "revPBE+D3", "program": "our DFT code", "values": {"formation energy": -2.361}, "volume_above_measured_percent": 2.9, "vCPU_hours": 0.23, "longest_run": "Our DFT code, revPBE+D3 single point (24 atoms, 36 k-points, spin-polarised): 38 s on 4 vCPUs (Intel Xeon)"}, {"method": "rVV10", "program": "VASP 6.6.1", "values": {"formation energy": -2.6}, "volume_above_measured_percent": 2.0}, {"method": "vdW-DF-cx", "program": "VASP 6.6.1", "values": {"formation energy": -2.511}, "volume_above_measured_percent": -0.4}, {"method": "vdW-DF2", "program": "VASP 6.6.1", "values": {"formation energy": -2.764}, "volume_above_measured_percent": 7.6}, {"method": "vdW-DF3-opt2", "program": "VASP 6.6.1", "values": {"formation energy": -2.597}, "volume_above_measured_percent": -0.5}], "meta-GGAs": [{"method": "LAK", "program": "VASP 6.6.1", "values": {"formation energy": -2.562}, "volume_above_measured_percent": 1.6}, {"method": "MS2", "program": "VASP 6.6.1", "values": {"formation energy": -2.401}, "volume_above_measured_percent": 0.6}, {"method": "revTPSS", "program": "VASP 6.6.1", "notes": ["In our tests this functional took one or more elements, which it isn't run on, to energies that seem too low by over 0.1 eV per atom. A compound could do the same."], "values": {"formation energy": -2.359}, "volume_above_measured_percent": 1.6}, {"method": "r²SCAN", "program": "our DFT code", "values": {"formation energy": -2.553, "cohesive energy": 5.33}, "volume_above_measured_percent": 0.4, "vCPU_hours": 0.28, "longest_run": "Our DFT code, r²SCAN single point (24 atoms, 126 k-points): 16 s on 16 vCPUs (AMD EPYC)", "notes_on_the_results": {"notes": ["Its formation energy is from fcc Sr (space group Fm-3m, ferromagnetic in r²SCAN, unlike the real metal; the moments lower it by about 8 meV per atom), antiferromagnetic bcc Cr (space group Im-3m) and O₂ molecules."]}}, {"method": "r²SCAN", "program": "VASP 6.6.1", "values": {"formation energy": -2.562, "cohesive energy": 5.31}, "volume_above_measured_percent": 0.5, "notes_on_the_results": {"notes": ["Its formation energy is from fcc Sr (space group Fm-3m, ferromagnetic in r²SCAN, unlike the real metal; the moments lower it by about 8 meV per atom), antiferromagnetic bcc Cr (space group Im-3m) and O₂ molecules."]}}, {"method": "r²SCAN", "program": "ABINIT 10.8.3", "notes": ["With this program's PAW files, the formation energies of some oxides, nitrides and fluorides lay 0.04 to 0.07 eV per atom from another program's in tests."], "values": {"formation energy": -2.54}, "volume_above_measured_percent": 0.3, "notes_on_the_results": {"notes": ["Its formation energy is from fcc Sr (space group Fm-3m, ferromagnetic in r²SCAN, unlike the real metal; the moments lower it by about 8 meV per atom), antiferromagnetic bcc Cr (space group Im-3m) and O₂ molecules."]}}, {"method": "r²SCAN+D3", "program": "our DFT code", "values": {"formation energy": -2.576}, "volume_above_measured_percent": -0.9, "vCPU_hours": 0.28, "longest_run": "Our DFT code, r²SCAN+D3 single point with band energies (24 atoms, 36 k-points, bands at 8 k-points): 35 s on 4 vCPUs (Intel Xeon)", "notes_on_the_results": {"notes": ["Its formation energy is from fcc Sr (space group Fm-3m, ferromagnetic in r²SCAN+D3, unlike the real metal; the moments lower it by about 8 meV per atom), antiferromagnetic bcc Cr (space group Im-3m) and O₂ molecules."]}}, {"method": "r²SCAN+D4", "program": "our DFT code", "values": {"formation energy": -2.591}, "volume_above_measured_percent": -0.8, "vCPU_hours": 0.24, "longest_run": "Our DFT code, r²SCAN+D4 single point with band energies (24 atoms, 36 k-points, bands at 8 k-points): 36 s on 4 vCPUs (Intel Xeon)", "notes_on_the_results": {"notes": ["Its formation energy is from fcc Sr (space group Fm-3m, ferromagnetic in r²SCAN+D4, unlike the real metal; the moments lower it by about 8 meV per atom), antiferromagnetic bcc Cr (space group Im-3m) and O₂ molecules."]}}, {"method": "r²SCAN+rVV10", "program": "our DFT code", "values": {"formation energy": -2.593, "cohesive energy": 5.44}, "volume_above_measured_percent": -1.5, "vCPU_hours": 0.43, "longest_run": "Our DFT code, r²SCAN+rVV10 single point (24 atoms, 36 k-points, spin-polarised): 40 s on 16 vCPUs (Intel Xeon)", "notes_on_the_results": {"notes": ["Its formation energy is from fcc Sr (space group Fm-3m, ferromagnetic in r²SCAN+rVV10, unlike the real metal; the moments lower it by about 8 meV per atom), antiferromagnetic bcc Cr (space group Im-3m) and O₂ molecules."]}}, {"method": "SCAN", "program": "VASP 6.6.1", "values": {"formation energy": -2.572}, "volume_above_measured_percent": -1.1, "notes_on_the_results": {"notes": ["Its formation energy is from fcc Sr (space group Fm-3m, ferromagnetic in SCAN, unlike the real metal), antiferromagnetic bcc Cr (space group Im-3m) and O₂ molecules."]}}], "functionals with a Hubbard U": [{"method": "PBE+U", "program": "our DFT code", "is_fitted_to_such_measurements": true, "notes": ["The reference energies of O₂, F₂, Cl₂ and each metal with a U, and most values of U, were fitted to measured formation enthalpies, which may have included this crystal's."], "values": {"formation energy": -2.491}, "volume_above_measured_percent": 4.8, "vCPU_hours": 0.27, "longest_run": "Our DFT code, PBE+U single point (24 atoms, 36 k-points, spin-polarised): 49 s on 4 vCPUs (Intel Xeon)"}], "hybrid functionals": [{"method": "B3LYP", "program": "our DFT code", "values": {"formation energy": -2.459}, "volume_above_measured_percent": 4.9, "vCPU_hours": 1.3, "longest_run": "Our DFT code, B3LYP single point (24 atoms, 12 k-points, spin-polarised): 86 s on 16 vCPUs (AMD EPYC)"}, {"method": "HSE06", "program": "our DFT code", "values": {"formation energy": -2.214}, "volume_above_measured_percent": 1.9, "vCPU_hours": 1.4, "longest_run": "Our DFT code, HSE06 single point (24 atoms, 12 k-points, spin-polarised): 1.7 min on 16 vCPUs (AMD EPYC)", "notes_on_the_results": {"notes": ["Its formation energy is from fcc Sr (space group Fm-3m, ferromagnetic in the lowest state that our search found in HSE06, unlike the real metal; the moments lower it by about 5 meV per atom), antiferromagnetic bcc Cr (space group Im-3m) and O₂ molecules."]}}, {"method": "HSE06+D3", "program": "our DFT code", "values": {"formation energy": -2.26}, "volume_above_measured_percent": -1.8, "vCPU_hours": 1.4, "longest_run": "Our DFT code, HSE06+D3 single point (24 atoms, 12 k-points, spin-polarised): 1.8 min on 16 vCPUs (AMD EPYC)", "notes_on_the_results": {"notes": ["Its formation energy is from fcc Sr (space group Fm-3m, ferromagnetic in the lowest state that our search found in HSE06+D3, unlike the real metal; the moments lower it by about 5 meV per atom), antiferromagnetic bcc Cr (space group Im-3m) and O₂ molecules."]}}, {"method": "HSEsol", "program": "our DFT code", "values": {"formation energy": -2.29}, "volume_above_measured_percent": -2.4, "vCPU_hours": 4.0, "longest_run": "Our DFT code, HSEsol relaxation (24 atoms, 12 k-points, 7 steps): 3.8 min on 16 vCPUs (AMD EPYC)", "notes_on_the_results": {"notes": ["Its formation energy is from fcc Sr (space group Fm-3m, ferromagnetic in the lowest state that our search found in HSEsol, unlike the real metal), antiferromagnetic bcc Cr (space group Im-3m) and O₂ molecules."]}}, {"method": "PBE0", "program": "our DFT code", "values": {"formation energy": -2.224}, "volume_above_measured_percent": 1.6, "vCPU_hours": 1.5, "longest_run": "Our DFT code, PBE0 single point (24 atoms, 12 k-points, spin-polarised): 2.3 min on 16 vCPUs (AMD EPYC)"}, {"method": "r²SCAN0", "program": "our DFT code", "values": {"formation energy": -2.261}, "volume_above_measured_percent": -1.0, "vCPU_hours": 1.4, "longest_run": "Our DFT code, r²SCAN0 single point (24 atoms, 12 k-points, spin-polarised): 1.8 min on 16 vCPUs (AMD EPYC)", "notes_on_the_results": {"notes": ["Its formation energy is from fcc Sr (space group Fm-3m, ferromagnetic in the lowest state that our search found in r²SCAN0, unlike the real metal), antiferromagnetic bcc Cr (space group Im-3m) and O₂ molecules."]}}, {"method": "r²SCANh", "program": "our DFT code", "values": {"formation energy": -2.444}, "volume_above_measured_percent": -0.1, "vCPU_hours": 1.4, "longest_run": "Our DFT code, r²SCANh single point (24 atoms, 12 k-points, spin-polarised): 2.3 min on 16 vCPUs (AMD EPYC)", "notes_on_the_results": {"notes": ["Its formation energy is from fcc Sr (space group Fm-3m, ferromagnetic in the lowest state that our search found in r²SCANh, unlike the real metal; the moments lower it by about 15 meV per atom), antiferromagnetic bcc Cr (space group Im-3m) and O₂ molecules."]}}]}, "without_a_value": [{"methods": ["AM05 in VASP"], "why": "It ran, and gave no value of this that we count. Its report says: Elemental O couldn't be calculated in AM05, so there is no formation energy."}, {"methods": ["r²SCAN-L in VASP"], "why": "Our set-up doesn't run it."}, {"methods": ["OFR2 in VASP"], "why": "Our set-up doesn't run it."}]}